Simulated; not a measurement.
{"formula": "C10H10Br2Cl4N2O2U", "space_group": "C2/m", "property": "refractive index and optical absorption", "method": {"name": "r²SCAN+rVV10 by independent particles, moved to HSE06's gap, without excitons, local fields, phonons or spin–orbit coupling", "program": "dft", "known_error": "In our tests on three crystals of molecules or rare-gas atoms the refractive index was 6 to 9% too high, partly because their relaxed cells are denser than the measured ones."}, "notes": ["The onsets rest on HSE06's gap, which is too narrow in such crystals, and leave out excitons, which lower a real edge and so take back much of that error, or reverse it. In our two tests, that gap lay 0.3 and 0.4 eV above the measured edge of absorption.", "Coordinates of k are in the reciprocal axes of the conventional cell.", "The remaining notes are on the crystal's structure and ground state.", "In a crystal of molecules, the gap in r²SCAN+rVV10 was typically 35 to 45% narrower than by G₀W₀ in our tests.", "With spin–orbit coupling a gap in r²SCAN+rVV10 is usually too narrow, so it needn't be nearer the real one than the gap without."], "caution": "Some of these results are doubtful; see the notes after them.", "values": {"refractive_index_at_long_wavelengths": 1.76, "electronic_permittivity": 3.1, "refractive_index_at_589_nm": 1.8, "refractive_index_at_589_nm_by_polarisation": {"at 41° from a": 1.63, "along b": 1.8, "at 29° from c": 1.94}, "birefringence_at_long_wavelengths": 0.291, "birefringence_at_589_nm": 0.309, "abbe_number": 29, "onset_of_direct_absorption_at_1_per_μm_eV": 4.61, "onset_above_band_gap_eV": 0.33, "onset_of_direct_absorption_at_10_per_μm_eV": 4.66, "direct_absorption_at_589_nm_per_μm": 0, "efficiency_of_an_ideal_solar_cell_0.5_μm_thick_by_direct_absorption_percent": 0.0}, "structure": {"cell": {"a": 15.488, "b": 8.568, "c": 6.925, "beta": 102.64}, "sites": [["N", "4i", 0.411, 0, 0.3076], ["H", "4i", 0.4402, 0, 0.1882], ["H", "8j", 0.0889, 0.2585, 0.6889], ["H", "8j", 0.1619, 0.2478, 0.3978], ["U", "2a", 0, 0, 0], ["C", "4i", 0.3306, 0, 0.617], ["C", "8j", 0.1074, 0.3622, 0.618], ["C", "8j", 0.1477, 0.3586, 0.4596], ["O", "4i", 0.0332, 0, 0.7695], ["Br", "4i", 0.2685, 0, 0.8207], ["Cl", "4g", 0, 0.3102, 0], ["Cl", "4i", 0.1697, 0, 0.1875]], "relaxed_in": "r²SCAN+rVV10", "starting_structure": "a measured one from the Crystallography Open Database"}, "ground_state": {"method": "r²SCAN+rVV10", "program": "dft", "energy_above_hull_meV_per_atom": 200, "magnetic_order": "none"}, "notes_on_the_results": {"notes": ["Every transition is moved up by 1.54 eV, which makes the least direct gap 4.32 eV, as in HSE06. The band gap in HSE06 is 4.28 eV, and without phonons nothing is absorbed between the two.", "The transition across r²SCAN+rVV10's least direct gap, at the zone-boundary point k = (1, 0, 0), is forbidden or nearly so: its Kane energy 2|p|²/m is under 0.01 eV. The first transition at that point whose mean Kane energy is 1 eV or more lies 1.31 eV higher.", "Some polarisation reaches 1 per μm at 4.60 eV, and at 4.74 eV all of them do, a spread of 0.14 eV. The first polarisation lies nearly perpendicular to the bc plane and the last at 16° from c, 79° apart.", "Up to 11 eV, the mean ε₂, smoothed by 0.1 eV, has peaks of 1.6 at 4.8 eV, 2.9 at 5.9 eV, 2.0 at 7.8 eV and 2.8 at 9.2 eV.", "Local fields, which are strong in a molecule or a molecular ion, would lower the index most along its bonds, and can halve the birefringence, though they hardly changed a carbonate's. With an empty 5f shell, the real absorption can begin far under HSE06's gap. UO₃'s begins about 1 eV under it (Wei et al., Chem. Sci. 16, 6744, 2025), and uranyl salts absorb from 2.5 eV (Skrodzki et al., Sci. Rep. 8, 11629, 2018), though our HSE06 gives UO₂F₂ a gap of 5.0 eV. If p, d or f levels of uranium form a band edge, spin–orbit coupling mixes them, which can brighten a weak or forbidden transition, though not one that parity forbids, and can shrink the spread between polarisations. r²SCAN+rVV10 misplaces the f levels of uranium, so the transitions from or to them are unreliable.", "Spin–orbit coupling, which is left out, narrows the least direct gap by 0.30 eV, and may move the onsets by as much.", "A uranyl group also absorbs light from about 2.5 eV (Skrodzki et al., 2018, Sci. Rep. 8, 11629), by an excitation within the group, which a band gap leaves out."]}, "run_times": {"this_property": ["HSE06 single point with band energies (31 atoms, 30 k-points, bands at 4 k-points): 3.6 min on 16 vCPUs (AMD EPYC).", "r²SCAN+rVV10 single point with independent-particle optics (31 atoms, 48 k-points, 171 bands, k·p interpolation between the k-points): 40 s on 16 vCPUs (Intel Xeon).", "r²SCAN+rVV10 single point with independent-particle optics (31 atoms, 48 k-points, 1 k-point for the optics, 62 empty bands): 37 s on 16 vCPUs (Intel Xeon).", "Together these used 78 vCPU-minutes."]}}